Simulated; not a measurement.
{"formula": "LaBiIn2Se4", "space_group": "P2/m", "property": "effective masses", "method": {"name": "r²SCAN+rVV10 without spin–orbit coupling or phonons, as the bare bands' conductivity masses, averaged over each edge's carriers at 300 K", "program": "The DFT code and BoltzTraP2 26.3.1", "known_error": "Our tests don't cover masses that fail their checks, or that are from a gap under 0.1 eV."}, "notes": ["The remaining notes are on the crystal's structure and ground state.", "Without spin–orbit coupling, the gap in r²SCAN+rVV10 of a compound of Pb, Bi or Po can be far wider than the real one, as it is in PbTe and Bi₂Te₃."], "caution": "Some of these results are doubtful; see the notes after them.", "structure": {"cell": {"a": 7.438, "b": 4.297, "c": 7.887, "beta": 108.42}, "sites": [["La", "1a", 0, 0, 0], ["Bi", "1e", 0.5, 0.5, 0], ["In", "1f", 0, 0.5, 0.5], ["In", "1g", 0.5, 0, 0.5], ["Se", "2m", 0.2605, 0, 0.7754], ["Se", "2n", 0.2429, 0.5, 0.2232]], "relaxed_in": "r²SCAN+rVV10", "starting_structure": "a calculated one from the Alexandria database"}, "values": {"electron_mass_mₑ": null, "hole_mass_mₑ": null}, "ground_state": {"method": "r²SCAN+rVV10", "program": "dft", "energy_above_hull_meV_per_atom": 158, "magnetic_order": "none"}, "notes_on_the_results": {"notes": ["Carrier masses, by BoltzTraP2 on the DFT code's bands in r²SCAN+rVV10 without spin–orbit coupling, whose gap is 0.08 eV. They are averaged over the carriers in all of a band edge's valleys at 300 K, with one relaxation time. Below, k is in the reciprocal axes of the conventional cell. The figures in these notes are only a guide, and aren't given as values.", "Electrons, whose edge lies at Γ: 0.12 mₑ at 2° from [101], 0.14 along b and 1.01 along [10−1], with a harmonic mean of 0.18. Their density-of-states mass, with all bands and valleys, is 0.27 mₑ. At the edge's own wavevector, the next band lies 0.31 eV higher. Among the states within 0.1 eV of the edge, that vertical distance falls to about 0.24 eV.", "Holes, whose edge lies at the zone-boundary point k = (0, 0, 0.5): 0.26 mₑ at 7° from the normal to the ab plane, 0.41 at 7° from a and 0.42 along b, with a harmonic mean of 0.35. Their density-of-states mass, with all bands and valleys, is 0.34 mₑ. At the edge's own wavevector, the next band lies 1.79 eV lower. Among the states within 0.1 eV of the edge, that vertical distance falls to about 1.44 eV.", "With a gap under 0.1 eV the masses are unsure, since a slight error in the levels could close it, or change a light mass greatly.", "The remaining notes are on the crystal's structure and ground state.", "Spin–orbit coupling takes the ground state's density of states at the Fermi level from 0.00 to 0.02 per eV per atom."]}, "run_times": {"this_property": ["r²SCAN+rVV10 single point with band energies, 5 runs (8 atoms, 100 k-points): from 10 s (bands at 72 k-points) to 19 s (bands at 320 k-points) on 16 vCPUs (AMD EPYC), summing to 71 s.", "BoltzTraP2, band interpolation and Boltzmann transport (8 atoms, 3 bands, 577 irreducible k-points): 5 s on 4 vCPUs (AMD EPYC).", "Together these used 19 vCPU-minutes."]}}